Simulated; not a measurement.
{"formula": "V6WRu", "space_group": "Amm2", "property": "plasma frequency and Fermi velocity", "method": {"name": "r²SCAN", "program": "The DFT code and BoltzTraP2 26.3.1", "known_error": "In our tests on 28 metals, its plasma frequencies missed the measured ones by 13% in the median and were mostly too high, most of all in the magnets Fe and FeSn, at 1.7 and 2.6 times the measured."}, "notes": ["BoltzTraP2 interpolated the bands from 768 irreducible k-points. The sums over the Fermi surface are at 300 K, without spin–orbit coupling. The plasma frequency is Drude's, unscreened. All electrons are taken to have one mean free path λ, which isn't calculated. Correlations that make electrons heavier are left out.", "These are the figures of the magnetic order that is given, and can change much with that order."], "caution": "The crystal's structure or ground state is in some doubt; see the notes after the results.", "structure": {"cell": {"a": 4.265, "b": 6.019, "c": 8.422}, "sites": [["V", "2a", 0, 0, 0], ["V", "2b", 0.5, 0, 0.2423], ["V", "4d", 0, 0.2487, 0.2448], ["V", "4e", 0.5, 0.2469, 0.9949], ["W", "2a", 0, 0, 0.4919], ["Ru", "2b", 0.5, 0, 0.747]], "relaxed_in": "r²SCAN", "starting_structure": "a calculated one from the Alexandria database"}, "values": {"plasma_frequency_eV": 5.5, "rms_fermi_velocity_1e5_m_per_s": 3.93, "resistivity_times_mean_free_path_1e-16_ohm_m2": 7.28, "lowest_plasma_frequency_eV": 4.99, "highest_plasma_frequency_eV": 6.3, "resistivity_times_mean_free_path_along_best_axis_1e-16_ohm_m2": 5.83, "resistivity_times_mean_free_path_along_worst_axis_1e-16_ohm_m2": 8.71, "spin_polarisation_of_current_percent": 4}, "ground_state": {"method": "r²SCAN", "program": "dft", "energy_above_hull_meV_per_atom": 16, "magnetic_order": "ferromagnetic", "kind_of_order_is_decided_in_this_method": false}, "notes_on_the_results": {"notes": ["The plasma frequency is 6.30 eV along b, 5.12 along c and 4.99 along a, with a root mean square of 5.50.", "The resistivity times λ is 5.83 × 10⁻¹⁶ Ω m² along b, 7.96 along c and 8.71 along a, with a harmonic mean of 7.28.", "The mean plasma frequency is 3.97 eV for the majority spin and 3.81 eV for the minority spin, which add in squares. In these sums the two spins have 0.40 and 0.61 states per eV and atom, with root-mean-square velocities of 4.50 and 3.50 × 10⁵ m/s. With one relaxation time, the current's spin polarisation is 4%, in favour of the majority spin.", "The remaining notes are on the crystal's structure and ground state.", "The magnetic order is undecided, since the lowest states are too close to rank with confidence. DFT often gives a metal weak moments that the real one lacks, so this one's may not be real."]}, "run_times": {"this_property": ["r²SCAN single point with band energies, 5 runs (8 atoms, 768 k-points, spin-polarised): from 24 s (bands at 120 k-points) to 45 s (bands at 320 k-points) on 16 vCPUs (AMD EPYC), summing to 3.1 min.", "BoltzTraP2, band interpolation and Boltzmann transport, 3 runs (8 atoms, 17 bands): from 8 s (120 irreducible k-points) to 14 s (768 irreducible k-points) on 4 vCPUs (AMD EPYC), summing to 32 s.", "Together these used 52 vCPU-minutes."]}}